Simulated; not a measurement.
{"formula": "C16H14N4O6", "space_group": "P2_1/c", "property": "point defect", "of": {"defect": "H vacancy", "site": ["H", "4e", 0.2936, 0.1447, 0.9926]}, "method": {"name": "r²SCAN+rVV10 supercell at one k-point, searched from several starting structures in PBEsol, corrected for its size, and set against HSE06's band edges", "program": "VASP 6.6.1, with our DFT code for the band edges and the permittivity, and pydefect 0.10.1 for the correction"}, "caution": "Some of these results are doubtful; see the notes after them.", "values": {"host_band_gap_eV": 2.63, "stable_charges": [0, -1], "further_charges_may_be_stable": true, "transition_levels": [{"charges": "0/-1", "above_valence_band_eV": null, "below_conduction_band_eV": null}], "formation_energy_with_fermi_level_at_valence_band_top_eV": {"+1": 2.89, "0": null, "-1": 3.12}, "formation_energy_with_fermi_level_in_mid_gap_eV": 1.8, "growth_for_these_energies": {"chemical_potentials_from_elements_at_0_K_eV": {"H": -0.45}, "in_equilibrium_with": ["the phases into which the crystal would decompose, in its place", "elemental C", "solid NH₄CH₂O₂N from the Materials Project", "solid NH₄HCO₃ from the Materials Project", "solid (NH₄)₄(CO₃)(HCO₃)₂·H₂O from the Materials Project"]}}, "structure": {"cell": {"a": 13.279, "b": 5.354, "c": 10.895, "beta": 110.24}, "sites": [["C", "4e", 0.0016, 0.114, 0.0776], ["C", "4e", 0.0761, 0.064, 0.0072], ["C", "4e", 0.2057, 0.6133, 0.2076], ["C", "4e", 0.2301, 0.5391, 0.8464], ["C", "4e", 0.3065, 0.6453, 0.1997], ["C", "4e", 0.3325, -0.0003, 0.3435], ["C", "4e", 0.3706, 0.6615, 0.7691], ["C", "4e", 0.4042, 0.2065, 0.4159], ["H", "4e", 0.0932, 0.7458, 0.291], ["H", "4e", 0.1516, 0.0361, 0.6594], ["H", "4e", 0.192, 0.0773, 0.3993], ["H", "4e", 0.2936, 0.1447, 0.9926], ["H", "4e", 0.3353, 0.5176, 0.1422], ["H", "4e", 0.4184, -0.0058, 0.0321], ["H", "4e", 0.4506, 0.634, 0.7665], ["O", "4e", 0.0064, 0.2535, 0.172], ["O", "4e", 0.1674, 0.1425, 0.0192], ["O", "4e", 0.4932, 0.2303, 0.4037], ["N", "4e", 0.171, 0.7299, 0.7801], ["N", "4e", 0.3699, 0.1432, 0.9908]], "relaxed_in": "r²SCAN+rVV10", "starting_structure": "a measured one from the Crystallography Open Database"}, "ground_state": {"method": "r²SCAN+rVV10", "program": "our DFT code", "energy_above_hull_meV_per_atom": 229, "magnetic_order": "none"}, "notes_on_the_results": {"notes": ["Charges from +3 to −1 were calculated, in a supercell of 160 atoms whose images lie 10.7 Å apart. There, at one mean-value k-point, away from Γ, VASP relaxed about 19 defect structures with PBEsol, and then, with r²SCAN+rVV10, the best at each charge that the defect held. A relaxation stops, often at its first step in the second functional, once it is predicted to gain under 4 meV more in the first or 8 meV in the second, and that gain is counted. One that runs out of steps may have up to 50 meV left. The size correction (after Kumagai and Oba) uses a static permittivity of 4.0 to 6.3 by axis. Of three sites it is on the one that is lowest at a charge of +1, by 0.25 and 0.34 eV in PBEsol. Its other charges were started only there, and on another site its levels may differ. Of the seven sites that H has, only three were calculated.", "Aligned by the mean electrostatic potential, HSE06's valence-band top lies 0.74 eV below r²SCAN+rVV10's, and its conduction-band bottom 0.42 eV above r²SCAN+rVV10's, whose gap is 1.47 eV with the supercell's settings. Unless it is said below, a deep level stays put while those edges move, so its depth changes by that edge's shift.", "The level (0/−1) isn't settled: at a charge of 0, the search for a trapped hole found only one that has at most a quarter of its orbital on any one atom, and whose depth this method can't give. Such a carrier can still be a small polaron that one atom shares with its neighbours. By r²SCAN or r²SCAN+rVV10, with the self-interaction taken out, most that we examined had over two thirds of their orbital on seven atoms. Whatever that state's energy, the charges +1 and −1 cross 0.11 eV above the valence-band top and 2.52 eV below the conduction-band bottom, so the acceptor level is at least that deep. It isn't known whether the defect can turn positive.", "At a charge of −1, its nearest N (at first 1.02 Å away) moves about 0.3 Å outwards.", "At a charge of +1 it or the atoms near it can rearrange, but the best such structure that was found misses being stable by 0.03 eV where it comes nearest: one H atom nearby moves 1.6 Å, to lie between two empty sites, and then has 1 N at 1.03 Å, while 2 other H atoms move 0.9 Å, and one N and one O have formed a bond of 1.45 Å.", "By these energies the crystal can't form from H₂, N₂ and O₂ at 1000 K and 1 bar (−0.71 eV for H, −1.03 eV for N and −1.10 eV for O), so, of the growths that its competing phases allow, the one that needs the least of those gases is taken, whether or not it is the best. These energies put the crystal 229 meV per atom above its competing phases of other formulas, so it is taken as level with them, which narrows the chemical potentials' range or fixes them.", "These further numbers aren't settled. At a charge of 0 the search for a trapped hole found one that is bound by 1.41 eV, but only 23% of it lies on its leading atom. The distortion that traps the hole costs 0.57 eV, so that its light would peak at 0.65 eV.", "A separate search, for the crystal's doping limits, found this defect lower, with a formation energy at the valence-band top of 2.31 eV at a charge of +1, though perhaps on another site. So a stable charge or a level may be missing or wrong here.", "These numbers aren't settled, and are only for information. With the Fermi level at the valence-band top, the formation energy came out at 2.87 eV or less at a charge of 0. A bound isn't a run's energy, but that of the next charge with a weakly bound carrier added.", "No growth is in equilibrium with so unstable a crystal. Its own atoms' chemical potentials are on average 0.23 eV higher than those that are used, and one element's may be many times that, which would shift the formation energies, but not the levels.", "Only the nearest neighbours are listed, so longer bonds may be left out. HSE06 often makes so wide a gap too narrow, by a few tenths of an eV or, in the widest, by over 2 eV, so levels may lie further from one edge or both than is given, and one just inside the true gap may be missed. The edges' error also passes into the formation energies of charged states, and of those with a shallow or localised carrier.", "At positive charges the search also started with the atom that has lost its H bonded to a neighbouring one. The sites were compared without such starts, which only the reported one had. A lower form that none of the starts leads to isn't ruled out.", "The remaining notes are on the crystal's structure and ground state.", "Its volume ends 5% smaller than in the measured structure from which it began. The calculation leaves out thermal and zero-point expansion.", "In our tests on crystals of molecules, so narrow a gap in r²SCAN+rVV10 was typically 25 to 40% narrower than HSE06's, which may itself be too narrow."], "on_the_method": {"known_error": "This sort of defect wasn't checked systematically, but donors' levels deeper than 0.1 eV were 0.4 eV from measured ones on average, and anion vacancies' 0.6 eV; formation energies were 0.5 eV off for Schottky and Frenkel pairs, nearly all in halides, and a like calculation of neutral oxygen vacancies was 0.8 eV off."}}, "run_times": {"this_property": ["Our DFT code, r²SCAN single point, 2 runs (80 atoms): 7 s (18 k-points) and 14 s (60 k-points) on 16 vCPUs (AMD EPYC).", "Our DFT code, r²SCAN single point with band energies, 4 runs (80 atoms): from 8 s (18 k-points, bands at 8 k-points) to 24 s (18 k-points, bands at 46 k-points) on 16 vCPUs (AMD EPYC), summing to 59 s.", "Our DFT code, HSE06 single point with band energies (80 atoms, 18 k-points, bands at 3 k-points): 4.7 min on 32 vCPUs (Intel Xeon).", "Our DFT code, r²SCAN DFPT Γ-point phonons, permittivity and Born charges with their ground state (80 atoms, 30 k-points, further k-points of its own for the field's response): 3.8 min on 16 vCPUs (AMD EPYC).", "pydefect, finite-size charge corrections, 33 runs: 2 to 8 s each on 4 vCPUs, summing to 2.4 min.", "Its runs, timed or not, include those on the perfect crystal, and any on an element, but not those behind its hull of competing phases."]}}